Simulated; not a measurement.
{"formula": "C28H20Br2HgN8O2", "space_group": "P-1", "property": "point defect", "of": {"defect": "H vacancy", "site_is_one_of": [["H", "2i", 0.1246, 0.8547, 0.4912], ["H", "2i", 0.1226, 0.6467, 0.7965], ["H", "2i", 0.1495, 0.3911, 0.0546], ["H", "2i", 0.2079, 0.1627, 0.2131], ["H", "2i", 0.2536, 0.1546, 0.8344], ["H", "2i", 0.3055, 0.5762, 0.63], ["H", "2i", 0.3144, 0.4175, 0.4924], ["H", "2i", 0.3432, 0.7363, 0.1818], ["H", "2i", 0.3736, 0.5843, 0.0435], ["H", "2i", 0.4214, 0.1331, 0.661]]}, "method": {"name": "HSE06 supercell at one k-point, with the atoms held where r²SCAN+rVV10 left them after a search in PBEsol, and corrected for its size", "program": "VASP 6.6.1, with our DFT code for the band gap and the permittivities, and pydefect 0.10.1 for the correction"}, "notes": ["VASP then ran HSE06 on three of the defect's structures and on the perfect cell, with the atoms held. Those are the states that were stable in r²SCAN or might become so, and the hybrid hasn't tested any other charge. The valence-band top is the perfect cell's highest level, moved by r²SCAN's step from its k-point to the true top, and the gap of 2.5 eV is HSE06's by our DFT code. These values leave out spin–orbit coupling, which hardly changes the ground state's gap.", "Only the nearest neighbours are listed, so longer bonds may be left out.", "The remaining notes are on the crystal's structure and ground state.", "The gap in r²SCAN+rVV10 is typically 20 to 30% too narrow, by our tests."], "caution": "Some of these results are doubtful; see the notes after them.", "values": {"host_band_gap_eV": 2.5, "stable_charges": [1, 0, -1], "transition_levels": [{"charges": "+1/0", "above_valence_band_eV": 1.43, "below_conduction_band_eV": 1.07}, {"charges": "0/-1", "above_valence_band_eV": 2.21, "below_conduction_band_eV": 0.28}]}, "structure": {"cell": {"a": 3.8, "b": 12.009, "c": 14.173, "alpha": 99.27, "beta": 90.89, "gamma": 90.61}, "sites": [["Hg", "1a", 0, 0, 0], ["C", "2i", -0.0024, 0.8959, 0.6616], ["C", "2i", 0.0158, 0.5637, 0.8015], ["C", "2i", 0.0369, 0.4776, 0.7216], ["C", "2i", 0.0421, 0.3037, 0.5709], ["C", "2i", 0.0741, 0.0953, 0.2415], ["C", "2i", 0.1016, 0.6321, 0.2733], ["C", "2i", 0.1281, 0.2075, 0.4042], ["C", "2i", 0.1332, 0.458, 0.1156], ["C", "2i", 0.1922, 0.4943, 0.6354], ["C", "2i", 0.1998, 0.4078, 0.5597], ["C", "2i", 0.1856, 0.0793, 0.7841], ["C", "2i", 0.2459, 0.6524, 0.1865], ["C", "2i", 0.2612, 0.5671, 0.1095], ["C", "2i", 0.2711, 0.0676, 0.6877], ["O", "2i", 0.3143, 0.2773, 0.3738], ["N", "2i", 0.0174, 0.2131, 0.4955], ["N", "2i", 0.0203, 0.9971, 0.8191], ["N", "2i", 0.1011, 0.717, 0.3494], ["N", "2i", 0.177, 0.9758, 0.6264], ["H", "2i", 0.1246, 0.8547, 0.4912], ["H", "2i", 0.1226, 0.6467, 0.7965], ["H", "2i", 0.1495, 0.3911, 0.0546], ["H", "2i", 0.2079, 0.1627, 0.2131], ["H", "2i", 0.2536, 0.1546, 0.8344], ["H", "2i", 0.3055, 0.5762, 0.63], ["H", "2i", 0.3144, 0.4175, 0.4924], ["H", "2i", 0.3432, 0.7363, 0.1818], ["H", "2i", 0.3736, 0.5843, 0.0435], ["H", "2i", 0.4214, 0.1331, 0.661], ["Br", "2i", 0.5657, 0.1709, 0.0259]], "relaxed_in": "r²SCAN+rVV10", "starting_structure": "a measured one from the Crystallography Open Database"}, "ground_state": {"method": "r²SCAN+rVV10", "program": "our DFT code", "energy_above_hull_meV_per_atom": 231, "magnetic_order": "none"}, "notes_on_the_results": {"notes": ["Charges from +3 to −1 were calculated, in a supercell of 183 atoms whose images lie 11.4 Å apart. There, at one mean-value k-point, away from Γ, VASP relaxed eleven defect structures with PBEsol, and then, with r²SCAN+rVV10, the best at each charge that the defect held. A relaxation stops, often at its first step in the second functional, once it is predicted to gain under 4 meV more in the first or 8 meV in the second, and that gain is counted. One that runs out of steps may have up to 50 meV left. The size correction (after Kumagai and Oba) uses a static permittivity of 3.6 to 5.6 by axis. Of the ten sites that H has, only three were calculated.", "As the Fermi level rises through the gap, the defect's charge goes from +1 to 0, then −1. (+1/0) lies 1.43 eV above the valence-band top and 1.07 eV below the conduction-band bottom. (0/−1) lies 2.21 eV above the valence-band top and 0.28 eV below the conduction-band bottom.", "Counting from the valence-band top, the study from r²SCAN+rVV10's energies, in the same gap, has (+1/0) at 1.18 eV; (0/−1) at 2.12 eV.", "At a charge of +1, one Br atom nearby moves 2.2 Å towards the site, and then has 1 C at 1.89 Å. At a charge of 0, with one unpaired electron and 66% of the atoms' spin on one C, its nearest C (at first 1.08 Å away) moves about 0.05 Å outwards. At a charge of −1, its nearest C (at first 1.08 Å away) moves about 0.2 Å inwards.", "It didn't settle on every site, so a lower one may have been missed.", "In the study in r²SCAN, the last electron at a charge of −1 is bound hardly more deeply, if at all, than one that traps itself in the perfect crystal, which gains perhaps 0.29 eV with its self-interaction avoided. So it may belong or pass to the host, and that charge may not be stable. HSE06 often makes so wide a gap too narrow, by a few tenths of an eV or, in the widest, by over 2 eV, so levels may lie further from one edge or both than is given, and one just inside the true gap may be missed.", "The remaining notes are on the crystal's structure and ground state.", "The crystal's relaxation moved far from the starting structure.", "Its volume ends 7% smaller than in the measured structure from which it began. The calculation leaves out thermal and zero-point expansion."], "on_the_method": {"known_error": "This sort of defect wasn't checked systematically, but donors' levels deeper than 0.1 eV were 0.3 eV from measured ones on average, and anion vacancies' 0.5 eV."}}, "run_times": {"this_property": ["Our DFT code, r²SCAN single point, 2 runs (61 atoms): 10 s (16 k-points) and 21 s (72 k-points) on 16 vCPUs.", "Our DFT code, r²SCAN single point with band energies, 3 runs (61 atoms): from 17 s (16 k-points, bands at 30 k-points) to 30 s (16 k-points, bands at 71 k-points) on 16 vCPUs, summing to 73 s.", "Our DFT code, HSE06 single point with band energies (61 atoms, 20 k-points, bands at 2 k-points): 9.7 min on 32 vCPUs (Intel Xeon).", "Our DFT code, r²SCAN DFPT Γ-point phonons, permittivity and Born charges with their ground state (61 atoms, 24 k-points, further k-points of its own for the field's response): 3.3 min on 16 vCPUs (AMD EPYC).", "Our DFT code, r²SCAN DFPT Γ-point phonons with their ground state (61 atoms, 108 k-points): 51 min on 16 vCPUs (Intel Xeon).", "pydefect, finite-size charge corrections, 12 runs: 2 to 4 s each on 4 vCPUs, summing to 29 s.", "Its runs, timed or not, include those on the perfect crystal, and the semilocal search for the defect's structures."]}}